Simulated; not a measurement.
{"formula": "CsAg2TcBr8", "space_group": "P-1", "property": "band gap", "method": {"name": "HSE06, without phonons or spin–orbit coupling", "program": "dft", "known_error": "In our tests HSE06 left no gap in two magnets that are measured to have one of about 1 eV or more."}, "notes": ["The calculation keeps the crystal's symmetry, so it could miss a gap that needs orbitals or charges to order, or atoms to pair.", "Spin–orbit coupling, which is left out, can open a gap in a partly filled 4d or 5d shell.", "The remaining notes are on the crystal's structure and ground state.", "Without a U, r²SCAN+rVV10 can turn an insulating oxide or halide with moments into a metal.", "r²SCAN+rVV10 can give a metal moments that are too large, or that the real one lacks, and can choose the wrong order."], "values": {"band_gap_eV": 0.0}, "structure": {"cell": {"a": 6.581, "b": 6.871, "c": 8.736, "alpha": 74, "beta": 82.91, "gamma": 88.48}, "sites": [["Cs", "1a", 0, 0, 0], ["Ag", "2i", 0.4518, 0.4947, 0.2189], ["Tc", "1g", 0, 0.5, 0.5], ["Br", "2i", 0.1045, 0.5315, 0.7621], ["Br", "2i", 0.2588, 0.7696, 0.3522], ["Br", "2i", 0.2604, 0.2273, 0.4943], ["Br", "2i", 0.4878, 0.2168, 0.0628]], "relaxed_in": "r²SCAN+rVV10", "starting_structure": "a calculated one from the Alexandria database"}, "ground_state": {"method": "r²SCAN+rVV10", "program": "dft", "energy_above_hull_meV_per_atom": 53, "band_gap_eV": 0.0, "magnetic_order": "antiferromagnetic"}, "notes_on_the_results": {"notes": ["The remaining notes are on the crystal's structure and ground state.", "The ground state's Fermi level lies about 0.3 eV below a gap of about 0.7 eV, with 2 holes between them for every 24 atoms."]}, "run_times": {"this_property": ["HSE06 single point with band energies, 2 runs (24 atoms, 12 k-points, bands at 4 k-points, spin-polarised): 67 to 85 s each on 32 vCPUs (Intel Xeon).", "PBEsol+U single point, 6 runs (24 atoms, 4 k-points, spin-polarised): 14 to 25 s each on 4 vCPUs (Intel Xeon), summing to 1.7 min.", "PBEsol+U search for the lowest filling of the orbitals (24 atoms, 4 k-points, spin-polarised, light settings): 15 s on 4 vCPUs (Intel Xeon).", "Together these used 89 vCPU-minutes."]}}